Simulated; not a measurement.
{"material": "amorphous As₄₀Ge₁₈Se₄₂", "family": "infrared chalcogenide glasses", "design": {"base": "Se", "second": "Ge", "second_percent": 18, "third": "As", "third_percent": 40, "fourth": null, "fourth_percent": 0}, "nominal_atomic_percent": {"As": 40.0, "Ge": 18.0, "Se": 42.0}, "method": "A learned potential (a NEP) cooled 6 melts of about 100 atoms (starting temperature 1200 K) at 0.7 K/ps, under 0.3 GPa, and another, PET-MAD, annealed them. r²SCAN+rVV10 then relaxed each glass's atoms and volume at 0 K. The melts were cooled under a load, which was chosen to bring six trial glasses near their measured densities. So fast a quench leaves more disorder than a real glass has, and the composition may really crystallise or unmix. The cells were relaxed in r²SCAN+rVV10 at one k-point, without spin, first by VASP and then more tightly by our DFT code, which moved a cell's atoms by up to 0.66 Å. The density, the neighbours, the spectrum and HSE06's levels are our DFT code's, of the cells as it left them. The moduli, the formation energy and any dielectric constant are VASP's, of the cells as VASP had left them. A cell counts as relaxed if no force is over 0.15 eV/Å. A learned potential proposes how the ions follow a strain or a field, and directions in which it slides are pinned. That can leave one cell's modulus a fifth too high. The moduli are Voigt's averages, an upper bound. Neighbours are counted within 0.4 Å of the sum of their covalent radii but not across four-membered rings, and their means are over the atoms. The mean bond length averages each kind of bond's median. The formation energy is from the elements' crystals and molecules, whose runs had their own cutoff and k-meshes, with no correction. The electrons' responses are plain r²SCAN's. The spectrum is our DFT code's, of independent electrons on a 2×2×2 mesh, with the empty bands raised by HSE06's shift. Tauc's line is fitted where α is 100,000 to 400,000 per cm. The index is at 1550 nm, from that spectrum alone. The index leaves out the defects' absorption, below the Tauc gap or under 0.25 eV in r²SCAN. From that cut up to the foot of the range of Tauc's fit, or to 0.2 eV above the cut if that is higher, ε₂ is capped by a curve of Tauc's form, (1 − cut/E)², which is scaled to meet the spectrum there, so that ε₂ falls to zero with no step. That shape is a choice. The index's standard error holds the cut and the cap still. A nearly gapless cell's index can be a fifth from the others'. The gap between a cell's HSE06 levels is left out where its gap at Γ in r²SCAN+rVV10 is under 0.25 eV, as such a cell may have a lower state with spin. In plain r²SCAN the mean gap of the cells whose HSE06 gaps are given is 0.86 eV at Γ, but 0.65 eV on the spectrum's mesh, so a gap at Γ can overstate a cell's band gap.", "check_against_measurements": {"summary": "Against measurements on chalcogenide films and glasses, this method's mean error, and its root-mean-square error in a change, were: density 3% low and 4% (32 cases, and 1 with no value); Young's modulus 14% low and 20% (32 cases); index 7% high and 11% (18 cases); dielectric constant κ 4% high and 24% (8 cases, and 2 with no value); Tauc gap 22% low and 29% (27 cases). Over amorphous materials of all sorts, they were 1% high and 2% for 50 bond lengths, and 1% high and 13% for 53 coordination numbers. Between like materials the Tauc gap did no better than predicting no change. There were too few cases to judge dielectric constant κ. No formation energy or thermal conductivity was compared. The check didn't have the cap on the spectrum, or our DFT code's relaxation, spectra and levels, so the errors with those are untested.", "properties": {"density": {"bar": "met", "least_change_taken_as_resolved": "10%"}, "Young's modulus": {"bar": "missed, with an error in a change of 20%, against a bar of 13% and 44% for predicting no change", "least_change_taken_as_resolved": "22%"}, "refractive index": {"bar": "missed, with an error in a change of 11%, against a bar of 3.5% and 22% for predicting no change", "least_change_taken_as_resolved": "13%"}, "mean bond length": {"bar": "missed, with an error in a change of 2.7% among films, against a bar of 2% and 22% for predicting no change", "least_change_taken_as_resolved": "4%"}, "mean coordination number": {"bar": "missed, with an error in a change of 13% (15% among films), against a bar of 10% and 69% for predicting no change", "least_change_taken_as_resolved": "17%"}}, "failed": {"Tauc gap, between like materials": "an error in a change of 29%, against a bar of 9% and 24% for predicting no change"}}, "density_g_per_cm3": {"mean": 4.487, "standard_error": 0.036, "cells": 6}, "youngs_modulus_gpa": null, "refractive_index": {"mean": 2.984, "standard_error": 0.034, "cells": 6}, "static_dielectric_constant": {"mean": 11.696, "standard_error": 0.772, "cells": 3}, "tauc_gap_ev": {"mean": 1.31, "standard_error": 0.039, "cells": 6}, "mean_coordination": {"mean": 2.753, "standard_error": 0.007, "cells": 6}, "mean_bond_length_angstrom": {"mean": 2.434, "standard_error": 0.002, "cells": 6}, "formation_energy_ev_per_atom": {"mean": -0.053, "standard_error": 0.002, "cells": 6}, "reuss_lower_bound_on_youngs_modulus_gpa": null, "neighbours": {"As": {"As": {"number": 1.742, "median_distance_angstrom": 2.493}, "Ge": {"number": 0.421, "median_distance_angstrom": 2.476}, "Se": {"number": 0.858, "median_distance_angstrom": 2.418}}, "Ge": {"As": {"number": 0.935, "median_distance_angstrom": 2.476}, "Ge": {"number": 0.167, "median_distance_angstrom": 2.552}, "Se": {"number": 2.787, "median_distance_angstrom": 2.386}}, "Se": {"As": {"number": 0.817, "median_distance_angstrom": 2.418}, "Ge": {"number": 1.194, "median_distance_angstrom": 2.386}}}, "spectrum": {"note": "Near and below the gap it includes the defect states that so fast a quench leaves. There one cell's transition can dominate, and so coarse a mesh can exaggerate it.", "photon_energy_ev": [0.3, 0.8, 1.3, 1.8, 2.3, 2.8, 3.3, 3.8, 4.3], "epsilon_2": [0.0, 0.104, 1.03, 2.287, 4.622, 6.981, 8.853, 9.894, 10.234]}, "each_cells_hse06_gap_between_levels_at_gamma_ev": [null, 1.334, 1.266, 1.292, 0.959, 1.293], "hse06_shift_of_the_spectrum_ev": 0.422, "each_cells_refractive_index": [3.122, 3.014, 2.897, 3.011, 2.927, 2.929], "notes_on_the_results": {"why_null": "Values of youngs_modulus_gpa and reuss_lower_bound_on_youngs_modulus_gpa that aren't known to be sound are left out.", "remarks": ["Cell 1 gave no response to a field. As VASP had left it, its gap in r²SCAN is under 0.25 eV, which is too narrow for a finite field.", "HSE06's highest filled and lowest empty levels at Γ may be a defect's.", "HSE06's shift is how much further apart it puts the six levels on each side of the gap, on average, than r²SCAN does.", "Tauc's line is fitted to the cells' mean r²SCAN spectrum of independent electrons, raised by HSE06's shift, where α is 100,000 to 400,000 cm⁻¹.", "The cells that have a spectrum have a mean density of 4.487 g/cm³.", "The index depends on the place and the shape of its cut. With a linear ramp from 0.2 eV below the cut to 0.2 eV above it, in place of the cap, it would be 3.022."]}, "run_times": ["melt and quench on a learned NEP in LAMMPS, and an anneal on PET-MAD-S 1.6, 6 runs (100 atoms): 904 to 1,420 s each on 4 vCPUs (AMD EPYC, Intel Xeon).", "r²SCAN+rVV10 relaxation in our DFT code, 6 runs (100 atoms): 62 to 144 s each on 8 vCPUs (AMD EPYC).", "r²SCAN optical spectrum and HSE06 levels in our DFT code, 6 runs (100 atoms): 108 to 282 s each on 16 vCPUs (AMD EPYC, Intel Xeon)."]}